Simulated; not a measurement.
{"material": "amorphous Al₅₁Si₄₉ oxynitride with 43% N", "nominal_atomic_percent": {"Al": 20.93, "N": 25.35, "O": 33.6, "Si": 20.11}, "how_its_cells_were_made": "The learned potential PET-MAD-S 1.6 cooled 6 melts of about 100 atoms (starting temperature 3900 to 4300 K) at 86 to 95 K/ps, with its pressure corrected to DFT's, to 45% of their starting temperature, and then to 300 K in a few ps. VASP, in r²SCAN+rVV10 without spin, then relaxed each glass's atoms and volume at 0 K. Springs kept the hot anions from pairing. So fast a quench leaves more disorder than a real glass has, and the composition may really crystallise or unmix.", "cell": "Number 2 of 6. One cell's values scatter about the glass's.", "atoms_in_the_cell": {"Al": 21, "N": 25, "O": 34, "Si": 20}, "structure": {"method": "A learned potential's quench, last relaxed in r²SCAN+rVV10 by our DFT code.", "cubic_cell_side_angstrom": 10.539, "positions_angstrom": {"Al": [[3.88, 5.8, 4.04], [3.73, 0.46, 1.82], [5.91, 2.03, 7.38], [2.85, 6.46, 1.06], [4.69, 6.93, 7.01], [0.18, 8.52, 5.93], [2.41, 9.81, 7.75], [3.06, 2.22, 7.0], [4.82, 8.33, 2.49], [1.53, 7.13, 8.56], [2.4, 3.16, 4.09], [3.43, 8.66, 10.3], [4.48, 3.6, 9.98], [8.71, 9.76, 9.61], [6.97, 10.35, 2.03], [7.76, 3.06, 4.41], [7.38, 8.59, 4.12], [5.46, 2.57, 2.47], [7.69, 7.41, 1.13], [0.47, 2.94, 1.17], [5.01, 10.12, 5.62]], "N": [[4.34, 2.26, 8.67], [2.92, 4.91, 10.33], [9.24, 2.09, 4.83], [7.23, 3.36, 7.94], [6.65, 9.43, 5.58], [1.0, 2.94, 9.91], [9.96, 5.38, 3.25], [5.31, 5.0, 9.06], [6.64, 8.52, 2.34], [7.9, 6.93, 4.59], [8.36, 8.94, 7.96], [7.18, 3.05, 2.73], [1.9, 1.12, 8.15], [4.5, 1.21, 6.18], [4.1, 2.66, 3.62], [9.58, 7.39, 1.19], [1.78, 7.7, 10.39], [3.58, 9.95, 9.12], [7.44, 0.92, 7.29], [9.32, 1.24, 9.28], [2.33, 4.97, 4.26], [3.26, 6.75, 8.08], [7.8, 5.53, 1.3], [10.07, 2.52, 7.37], [1.56, 8.85, 4.66]], "O": [[3.95, 9.32, 1.33], [2.53, 0.42, 3.05], [1.1, 8.6, 7.5], [7.42, 8.26, 10.13], [9.82, 1.75, 1.44], [1.52, 2.41, 5.51], [6.04, 5.67, 6.58], [9.35, 9.92, 5.7], [5.48, 0.79, 2.12], [5.56, 5.37, 4.1], [3.56, 9.29, 6.42], [8.01, 4.65, 5.16], [4.33, 7.11, 0.03], [3.84, 3.6, 6.15], [1.48, 6.12, 1.99], [3.88, 7.06, 5.37], [6.32, 2.73, 5.39], [5.8, 7.88, 7.96], [10.36, 4.5, 5.55], [7.88, 3.01, 0.16], [10.27, 9.46, 10.26], [7.74, 6.16, 8.46], [10.48, 4.68, 0.68], [3.89, 6.84, 2.57], [5.48, 3.6, 0.95], [0.68, 5.61, 8.76], [7.82, 0.25, 0.52], [1.12, 9.04, 1.95], [0.08, 0.22, 3.59], [10.19, 6.94, 5.7], [8.07, 10.38, 3.47], [4.32, 9.18, 4.08], [3.27, 1.46, 0.44], [1.27, 3.4, 2.64]], "Si": [[10.46, 2.93, 5.76], [6.79, 5.76, 5.04], [7.82, 9.92, 6.7], [9.4, 5.77, 4.86], [1.12, 5.1, 3.16], [8.46, 2.15, 7.91], [4.73, 2.62, 5.17], [6.69, 4.95, 8.09], [0.39, 1.9, 8.7], [1.18, 4.63, 9.91], [9.3, 0.49, 4.37], [9.51, 5.77, 1.63], [3.14, 8.5, 5.04], [7.17, 3.96, 1.31], [8.71, 1.64, 0.3], [7.3, 7.74, 8.55], [0.37, 8.34, 0.69], [1.37, 9.88, 3.28], [4.0, 5.99, 9.36], [3.34, 1.04, 9.39]]}}, "density": {"method": "The volume that VASP's r²SCAN+rVV10 gave after the learned potential's quench.", "known_error": "It was 4% from the measured density (root mean square) in 45 oxide glasses and dense films.", "g_per_cm3": 2.87}, "thermal_conductivity": {"method": "Calculated by the harmonic theory of Allen and Feldman, in r²SCAN+rVV10 without spin, by our plane-wave PAW DFT code. That relaxed the cell's atoms again at its volume, to 0.003 eV/Å, and found its force constants by perturbation theory, at 500 eV and Γ. They were interpolated to 4×4×4 wavevectors, with the long-ranged forces of the Born charges. A mode's diffusivity sums its couplings to the others by the heat flux, and we gave that sum's delta function a Gaussian's standard deviation of 1.6 meV, which is four spacings of the lower half of the modes. The modes have Bose–Einstein statistics, and the structure is frozen at every temperature. Anharmonicity, the long free paths of sound waves, any electrons' heat and a film's interfaces are left out.", "known_error": "It usually reads low, and it failed its check on films. For about 55 bulk oxide glasses at room temperature, it gave a median 0.8 of the measured value, and 0.65 to 1.1 for eight in ten. About a quarter of those were measured as diffusivities, which we multiplied by our own heat capacities. For 19 oxide and nitride films the median was 0.8 too, but that range was 0.5 to 1.6, and it predicted the changes between one laboratory's films no better than assuming none. In–Zn and In–Ga–Zn oxides read 0.45 to 0.75, and no oxide of Hf or Zr could be checked. Other temperatures are nearly unchecked, and the cold values can be much lower still, as Si₃N₄'s was at 100 K.", "at_300_k_w_per_m_k": 1.25, "along_x_y_and_z_at_300_k_w_per_m_k": [1.26, 1.22, 1.26], "by_temperature_w_per_m_k": {"100 K": 0.499, "150 K": 0.773, "200 K": 0.979, "250 K": 1.13, "300 K": 1.25, "400 K": 1.4, "500 K": 1.49, "600 K": 1.55}}, "dielectric_response": {"method": "Perturbation theory in r²SCAN+rVV10 by our DFT code, on a shifted 2×2×2 mesh, with the ions' part from the harmonic modes at Γ. One soft mode can dominate that part in a cell.", "known_error": "These weren't themselves checked against measurements. In 356 oxide cells both constants were a median 2% above those of a method in VASP, whose static constant erred by about 25% against measured oxides. That one was 1.6 to 1.8 times too high for five of nine films with much La or Zr, and only 0.4 to 0.6 of the four highest measured constants, those of Nb₂O₅, SrTa₂O₆, LaLuO₃ and a bismuth borate.", "electronic_dielectric_constant": 3.18, "static_dielectric_constant": 7.64, "mean_born_charges_e": {"Al": 2.73, "N": -2.21, "O": -1.91, "Si": 3.14}}, "run_times": ["r²SCAN+rVV10 relaxation, perturbation theory with a field and Allen–Feldman sums in our DFT code (100 atoms): 333 s on 16 vCPUs (AMD EPYC)."]}